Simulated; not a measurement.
{"formula": "SrAl2O4", "space_group": "P2_1", "property": "relaxed structure and ground state", "method": {"name": "vdW-DF-cx", "program": "VASP 6.6.1", "in_general": "The crystal is relaxed with density functional theory in VASP, a plane-wave PAW code, using vdW-DF-cx, a nonlocal van der Waals functional, with spin. DFT starts from a learned potential's guess (PET-MAD or PET-OMat) where that lies near the starting structure, and from the starting structure too where the guess goes far. A few collinear magnetic orders are tried wherever a moment survives, and the relaxation keeps the starting symmetry unless such an order lowers it. All this is at 0 K, for perfectly ordered crystals, without zero-point energy, spin–orbit coupling or a Hubbard U. VASP gives the energies, forces and stresses, and our own optimiser moves the atoms and the cell, with the stress corrected for the finite cutoff."}, "structure": {"cell": {"a": 5.182, "b": 8.813, "c": 8.421, "beta": 93.57}, "sites": [["Sr", "2a", 0.1977, 0, 0.0322], ["Sr", "2a", 0.2513, 0.9925, 0.4905], ["Al", "2a", 0.1965, 0.3231, 0.3212], ["Al", "2a", 0.2214, 0.3257, 0.7099], ["Al", "2a", 0.2709, 0.655, 0.2007], ["Al", "2a", 0.2905, 0.663, 0.8096], ["O", "2a", 0.0624, 0.2011, 0.8348], ["O", "2a", 0.1027, 0.8312, 0.794], ["O", "2a", 0.0983, 0.5114, 0.7311], ["O", "2a", 0.1104, 0.2722, 0.5149], ["O", "2a", 0.3408, 0.504, 0.3333], ["O", "2a", 0.3584, 0.6031, 0.0087], ["O", "2a", 0.4056, 0.1761, 0.2701], ["O", "2a", 0.4361, 0.824, 0.2646]], "relaxed_in": "vdW-DF-cx", "starting_structure": "a measured one from the Crystallography Open Database", "before_relaxation": {"space_group": "P2_1", "cell": {"a": 5.163, "b": 8.816, "c": 8.447, "beta": 93.42}, "sites": [["Sr", "2a", 0.202, 0, 0.0292], ["Sr", "2a", 0.2507, 0.9929, 0.4905], ["Al", "2a", 0.2025, 0.3222, 0.3191], ["Al", "2a", 0.2236, 0.3244, 0.7087], ["Al", "2a", 0.2713, 0.6535, 0.2003], ["Al", "2a", 0.2842, 0.6615, 0.8105], ["O", "2a", 0.064, 0.1959, 0.826], ["O", "2a", 0.094, 0.8239, 0.794], ["O", "2a", 0.102, 0.5089, 0.735], ["O", "2a", 0.124, 0.2739, 0.513], ["O", "2a", 0.345, 0.4999, 0.327], ["O", "2a", 0.349, 0.6049, 0.01], ["O", "2a", 0.411, 0.1769, 0.264], ["O", "2a", 0.436, 0.8189, 0.265]]}}, "values": {"volume_Å3_per_atom": 13.71, "density_g_per_cm3": 3.56, "formation_energy_eV_per_atom": -3.157, "band_gap_eV": 4.31, "least_direct_gap_eV": 4.38, "magnetic_order": "none"}, "measured": ["Measured at an unlisted temperature: a = 5.163 Å, b = 8.816 Å, c = 8.447 Å and β = 93.42° (Zeitschrift für anorganische und allgemeine Chemie, 1981; COD 2002284). The relaxed volume is the same. In the measured cell, the relaxed fractional coordinates put every atom within 0.09 Å of its measured place."], "notes_on_the_results": {"notes": ["Relaxed SrAl₂O₄: space group P2_1, 28 atoms in the primitive cell, 13.71 Å³ per atom, 3.56 g/cm³", "Neighbours: Sr1 has 8 O at 2.50 to 3.19 Å [2 more O at 3.60 to 3.66 Å]. Sr2 has 7 O (6 at 2.51 to 2.70 and 1 at 3.06 Å) [1 more O at 3.49 Å]. Al1, Al2, Al3 and Al4 have 4 O at 1.75 to 1.78 Å [AlO₄ tetrahedron, angles 102 to 116°]. O1, O2 and O6 have 2 Al at 1.76 to 1.78 Å (118 to 138° apart) and 2 Sr (1 at 2.50 to 2.52 and 1 at 3.02 to 3.19 Å). O3, O4, O7 and O8 have 2 Al at 1.75 to 1.78 Å (120 to 136° apart) and 2 Sr at 2.52 to 2.73 Å. O5 has 2 Al at 1.76 Å (125° apart) and 1 Sr at 2.51 Å. The shortest Al–Al distance is 3.04 Å, Sr–Al 3.23 Å and Sr–Sr 3.85 Å.", "Formation energy: −3.157 eV per atom, from fcc Sr (space group Fm-3m), fcc Al (space group Fm-3m) and O₂ molecules.", "Magnetism: no moments survive from a start with parallel spins.", "Band gap (vdW-DF-cx): 4.31 eV, indirect, from the zone-boundary point k = (0.5, 0, 0) to Γ. The least direct gap is 4.38 eV, at Γ. Here k is in the reciprocal axes of the conventional cell."]}, "run_times": {"this_calculation": ["The learned potential PET-MAD, first guess at the structure, which DFT may not use (28 atoms): 14 s on 4 vCPUs (Intel Xeon).", "VASP, vdW-DF-cx single point, 2 runs (28 atoms): 90 s (12 k-points, spin-polarised, light settings) and 4.6 min (54 k-points) on 32 vCPUs (AMD EPYC).", "The learned potential PET-OMat, finite-difference Hessian to precondition DFT's relaxation (28 atoms): 14 s on 4 vCPUs (AMD EPYC).", "VASP, vdW-DF-cx relaxation (28 atoms, 12 k-points, 4 steps): 2.9 min on 32 vCPUs (AMD EPYC).", "VASP, vdW-DF-cx single point with band energies (28 atoms, 24 k-points, bands at 97 k-points): 6.3 min on 32 vCPUs (AMD EPYC).", "Together these used 8.2 vCPU-hours."]}}